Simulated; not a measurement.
{"material": "amorphous Nb₂Ti₂O₉ on GaN", "family": "amorphous insulators on GaN and silicon carbide", "design": {"channel": "GaN", "host": "Ti", "guest": "Nb", "share": 0.5, "nitrogen": 0}, "what": "one cell of amorphous Nb₂Ti₂O₉", "formula": "Nb16Ti16O72", "method": "Quenched from the melt with the learned potential PET-MAD, which also gave the vibrations, and relaxed with its cell in r²SCAN (our DFT code). The gap with vibrations is from one snapshot, so its difference from the gap at rest is noisy. A gap is at Γ. It passes over one filled level for every 20 anions, and up to as many empty ones that are spread over fewer than ten atoms. The optical permittivity is from r²SCAN in VASP.", "check_against_measurements": {"summary": "Barriers for holes were compared with 18 photoemission values from three groups, mostly of simple oxides on GaN. A change of insulator within one group's values was 0.63 eV off, against 1.03 eV for predicting no change, but among the metal oxides alone it was hardly better than predicting no change. Barriers for electrons failed the same check (1.6 eV off, no better than no change), and oxynitrides, the interface's own dipole and the other properties are unchecked.", "properties": {"barrier for holes": {"bar": "missed, with an error in a change of 0.63 eV, where 0.5 was allowed and predicting no change gives 1.03", "least_change_taken_as_resolved": "0.65 eV"}}, "failed": {"barrier for electrons": "an error in a change of 1.63 eV, against a bar of 0.50 and 1.60 for predicting no change"}}, "known_limit": "Against 12 measured cases on GaN and SiC, ten of this method's conduction edges were within about 0.8 eV, as often high as low. MgO's was about 3 eV too low, and that of an oxide of Al and Ti 1.5 eV too high. So a change in the barrier for electrons between insulators was no better than predicting none.", "caveats": ["By our own rule, a cell is partly crystallised if its cations' strongest Bragg peak is over half a perfect crystal's. Glassy ones have 0.15 to 0.4 of it, and some lie between.", "The hybrid's gaps of these glasses can miss those of real films by about 2 eV either way. Silica's is 9.9 eV against a measured 8.9 (Afanas'ev and Stesmans, 2000), and MgO's barriers on GaN are 2.3 eV for holes and 0.1 for electrons, against a measured 1.2 and 2.8 (Supardan and colleagues, 2019)."], "quench_ps": 14.1, "partly_crystallised": false, "density_g_cm3": 3.33, "optical_permittivity_zz": 3.989, "gap_ev": {"r2scan": 3.477, "hse06": 4.571, "dielectric_dependent_pbe0": 5.341, "dielectric_dependent_pbe0_with_vibrations": 5.133}, "cations": {"Nb": {"anions_around": 5.562, "median_bond_angstrom": 1.939}, "Ti": {"anions_around": 5.0, "median_bond_angstrom": 1.879}}, "largest_force_left_ev_angstrom": 0.051, "structure_from_learned_potential": {"lattice_angstrom": [[12.054, 0.0, 0.0], [0.0, 12.054, 0.0], [0.0, 0.0, 12.054]], "sites_fractional": [["Nb", 0.0974, 0.3668, 0.8208], ["O", 0.936, 0.6989, 0.4782], ["O", 0.572, 0.5034, 0.1166], ["Nb", 0.6353, 0.4272, 0.8005], ["O", 0.5295, 0.9129, 0.3776], ["O", 0.7465, 0.7043, 0.0899], ["O", 0.7744, 0.0566, 0.3661], ["O", 0.1458, 0.4642, 0.2836], ["O", 0.9725, 0.1538, 0.3449], ["O", 0.9966, 0.2323, 0.7927], ["O", 0.5083, 0.6556, 0.5049], ["O", 0.4229, 0.2149, 0.5848], ["O", 0.7267, 0.5692, 0.2822], ["O", 0.771, 0.7159, 0.714], ["Ti", 0.7094, 0.1878, 0.2636], ["Nb", 0.0792, 0.12, 0.8796], ["O", 0.8004, 0.1386, 0.1564], ["O", 0.5775, 0.1206, 0.2924], ["Nb", 0.58, 0.5872, 0.3708], ["Ti", 0.713, 0.5589, 0.1292], ["O", 0.7145, 0.6122, 0.4833], ["Nb", 0.6172, 0.676, 0.6098], ["Ti", 0.8137, 0.857, 0.6431], ["O", 0.9088, 0.473, 0.4089], ["O", 0.9625, 0.8656, 0.6817], ["O", 0.8577, 0.9129, 0.0876], ["O", 0.3339, 0.523, 0.2453], ["Ti", 0.281, 0.3744, 0.2598], ["O", 0.3837, 0.4596, 0.0394], ["O", 0.6393, 0.602, 0.8871], ["O", 0.2227, 0.4456, 0.876], ["O", 0.7515, 0.9621, 0.7216], ["Ti", 0.6867, 0.0011, 0.8561], ["Nb", 0.2881, 0.9391, 0.7992], ["O", 0.5664, 0.0883, 0.8149], ["O", 0.7175, 0.8429, 0.2901], ["O", 0.295, 0.6854, 0.1317], ["O", 0.9907, 0.4734, 0.7983], ["Ti", 0.0718, 0.4057, 0.1364], ["Nb", 0.5185, 0.3424, 0.0942], ["O", 0.9972, 0.095, 0.0107], ["Nb", 0.752, 0.7035, 0.8723], ["Ti", 0.8967, 0.4781, 0.926], ["Ti", 0.4636, 0.0245, 0.3053], ["O", 0.137, 0.7144, 0.3233], ["O", 0.4755, 0.203, 0.0222], ["Nb", 0.8208, 0.8046, 0.1951], ["O", 0.7987, 0.083, 0.9075], ["O", 0.7805, 0.4125, 0.8452], ["Ti", 0.3686, 0.423, 0.8947], ["Ti", 0.0686, 0.9478, 0.6216], ["Nb", 0.9291, 0.0218, 0.4087], ["Ti", 0.3121, 0.1904, 0.4812], ["O", 0.1836, 0.1538, 0.5461], ["O", 0.4035, 0.9617, 0.9242], ["O", 0.335, 0.7823, 0.8245], ["O", 0.1774, 0.987, 0.8939], ["O", 0.4146, 0.5456, 0.8131], ["O", 0.6453, 0.2946, 0.1654], ["O", 0.6155, 0.0535, 0.5395], ["O", 0.0104, 0.3892, 0.9895], ["O", 0.5363, 0.4534, 0.3797], ["O", 0.3535, 0.0799, 0.3892], ["O", 0.204, 0.893, 0.6734], ["O", 0.8136, 0.4781, 0.0629], ["O", 0.4253, 0.9992, 0.1596], ["O", 0.7777, 0.282, 0.3654], ["Ti", 0.846, 0.6039, 0.3979], ["O", 0.5945, 0.2992, 0.7246], ["O", 0.9863, 0.2889, 0.5198], ["O", 0.9097, 0.6925, 0.2728], ["O", 0.8295, 0.9186, 0.5022], ["O", 0.9694, 0.3449, 0.2281], ["O", 0.6651, 0.8218, 0.5587], ["O", 0.1734, 0.2298, 0.9103], ["O", 0.3599, 0.0599, 0.7352], ["O", 0.0875, 0.0698, 0.7215], ["O", 0.0582, 0.9034, 0.4665], ["O", 0.8837, 0.6327, 0.9152], ["O", 0.4712, 0.6913, 0.0058], ["O", 0.6269, 0.005, 0.0162], ["O", 0.4207, 0.3208, 0.2073], ["Nb", 0.6668, 0.9539, 0.4515], ["Ti", 0.0134, 0.7822, 0.3792], ["O", 0.3866, 0.2841, 0.8158], ["O", 0.0914, 0.5641, 0.1113], ["O", 0.5069, 0.6602, 0.2496], ["O", 0.7084, 0.8469, 0.8991], ["Nb", 0.1895, 0.6087, 0.2206], ["O", 0.5444, 0.7422, 0.7374], ["Nb", 0.4824, 0.0455, 0.0226], ["Nb", 0.4529, 0.6888, 0.8541], ["Ti", 0.0634, 0.2051, 0.6234], ["Nb", 0.9265, 0.3152, 0.3765], ["O", 0.1952, 0.3223, 0.1424], ["O", 0.146, 0.3279, 0.6799], ["O", 0.624, 0.5314, 0.6806], ["O", 0.2806, 0.3059, 0.3921], ["Nb", 0.4684, 0.1888, 0.7308], ["O", 0.5445, 0.3923, 0.9231], ["O", 0.9771, 0.0727, 0.5526], ["Ti", 0.8551, 0.0573, 0.0452], ["Ti", 0.4256, 0.6045, 0.1325], ["O", 0.943, 0.8985, 0.2955]]}, "structure_after_r2scan": {"lattice_angstrom": [[12.378, 0.206, 0.002], [0.206, 11.823, -0.082], [0.002, -0.082, 11.604]], "sites_fractional": [["Nb", 0.1082, 0.3828, 0.8095], ["O", 0.9266, 0.703, 0.4675], ["O", 0.5623, 0.4927, 0.1265], ["Nb", 0.6444, 0.4185, 0.8044], ["O", 0.5249, 0.9086, 0.408], ["O", 0.736, 0.7156, 0.0743], ["O", 0.7664, 0.0786, 0.3986], ["O", 0.1395, 0.465, 0.2798], ["O", 0.9631, 0.1524, 0.3456], ["O", 0.0099, 0.247, 0.7904], ["O", 0.5169, 0.6603, 0.5178], ["O", 0.4151, 0.2112, 0.5701], ["O", 0.7134, 0.5912, 0.2674], ["O", 0.7798, 0.7164, 0.7117], ["Ti", 0.7031, 0.1849, 0.28], ["Nb", 0.0989, 0.13, 0.8873], ["O", 0.8023, 0.1327, 0.1784], ["O", 0.5798, 0.1021, 0.332], ["Nb", 0.5783, 0.5952, 0.3685], ["Ti", 0.6962, 0.5614, 0.1003], ["O", 0.7169, 0.6229, 0.4801], ["Nb", 0.6335, 0.6815, 0.6133], ["Ti", 0.8177, 0.863, 0.6525], ["O", 0.9046, 0.4809, 0.3919], ["O", 0.9649, 0.8592, 0.6813], ["O", 0.863, 0.9202, 0.0728], ["O", 0.3231, 0.5198, 0.2457], ["Ti", 0.2727, 0.3663, 0.2618], ["O", 0.3832, 0.4479, 0.0298], ["O", 0.6542, 0.5772, 0.9236], ["O", 0.2386, 0.4592, 0.8475], ["O", 0.7693, 0.9844, 0.7289], ["Ti", 0.6983, 0.012, 0.8679], ["Nb", 0.3088, 0.9358, 0.7868], ["O", 0.57, 0.0828, 0.8254], ["O", 0.7103, 0.8696, 0.2811], ["O", 0.2869, 0.6781, 0.1174], ["O", 0.9932, 0.4863, 0.7929], ["Ti", 0.0722, 0.4006, 0.1359], ["Nb", 0.5099, 0.3318, 0.0958], ["O", 0.012, 0.107, 0.0171], ["Nb", 0.7418, 0.7012, 0.8758], ["Ti", 0.8975, 0.4737, 0.9193], ["Ti", 0.4624, 0.014, 0.3164], ["O", 0.1258, 0.7216, 0.31], ["O", 0.4606, 0.1923, 0.0227], ["Nb", 0.8078, 0.8182, 0.1816], ["O", 0.7977, 0.1066, 0.9282], ["O", 0.7883, 0.3953, 0.8412], ["Ti", 0.3755, 0.411, 0.8773], ["Ti", 0.0662, 0.9463, 0.6257], ["Nb", 0.9182, 0.0249, 0.4158], ["Ti", 0.294, 0.178, 0.486], ["O", 0.1736, 0.1342, 0.5602], ["O", 0.4198, 0.9339, 0.9175], ["O", 0.3445, 0.7684, 0.7945], ["O", 0.2129, 0.0137, 0.8903], ["O", 0.4447, 0.5278, 0.8034], ["O", 0.6302, 0.2718, 0.1709], ["O", 0.6005, 0.0703, 0.5773], ["O", 0.0121, 0.3889, 0.9828], ["O", 0.5472, 0.4573, 0.3808], ["O", 0.3408, 0.0693, 0.3849], ["O", 0.2018, 0.8986, 0.6745], ["O", 0.8093, 0.4776, 0.0642], ["O", 0.4399, 0.9872, 0.1626], ["O", 0.7713, 0.2962, 0.3637], ["Ti", 0.838, 0.6128, 0.3786], ["O", 0.604, 0.2928, 0.711], ["O", 0.9747, 0.293, 0.5224], ["O", 0.899, 0.7012, 0.2546], ["O", 0.815, 0.9178, 0.5036], ["O", 0.9702, 0.3361, 0.2216], ["O", 0.6571, 0.837, 0.5787], ["O", 0.1841, 0.2514, 0.9033], ["O", 0.3874, 0.0377, 0.7113], ["O", 0.0688, 0.0634, 0.7387], ["O", 0.0466, 0.9057, 0.4633], ["O", 0.8739, 0.6323, 0.9108], ["O", 0.4663, 0.6846, 0.0076], ["O", 0.6303, 0.0024, 0.0264], ["O", 0.4121, 0.3168, 0.215], ["Nb", 0.654, 0.9769, 0.4696], ["Ti", 0.0013, 0.7863, 0.3684], ["O", 0.404, 0.2701, 0.7987], ["O", 0.0894, 0.5616, 0.0976], ["O", 0.4868, 0.6641, 0.2543], ["O", 0.7233, 0.8538, 0.8964], ["Nb", 0.1831, 0.6091, 0.2093], ["O", 0.5773, 0.7325, 0.7743], ["Nb", 0.4868, 0.0336, 0.0169], ["Nb", 0.4565, 0.68, 0.852], ["Ti", 0.0525, 0.2067, 0.6301], ["Nb", 0.9183, 0.318, 0.3739], ["O", 0.193, 0.311, 0.1407], ["O", 0.1427, 0.3354, 0.6621], ["O", 0.6455, 0.5327, 0.6908], ["O", 0.2571, 0.297, 0.3978], ["Nb", 0.4934, 0.1783, 0.7057], ["O", 0.5567, 0.3704, 0.9274], ["O", 0.9672, 0.0753, 0.5631], ["Ti", 0.8721, 0.0716, 0.0548], ["Ti", 0.4164, 0.5945, 0.136], ["O", 0.9281, 0.9078, 0.2905]]}, "run_times": ["r²SCAN and HSE06 on the channel's crystal in our DFT code (4 atoms): 11 s on 16 vCPUs (Intel Xeon).", "melt, quench and vibrations of the glass with PET-MAD, 6 runs (104 atoms): 1,582 to 1,771 s each on 4 vCPUs (AMD EPYC).", "r²SCAN relaxation of the glass in our DFT code, 6 runs (104 atoms): 267 to 966 s each on 16 vCPUs (AMD EPYC, Intel Xeon).", "levels of the glass in our DFT code, once with HSE06 and twice with dielectric-dependent PBE0, 6 runs (104 atoms): 393 to 732 s each on 16 vCPUs (AMD EPYC, Intel Xeon).", "melt and quench of the insulator on the channel with PET-MAD, 10 runs (281 atoms): 869 to 2,009 s each on 16 vCPUs (AMD EPYC, Intel Xeon).", "r²SCAN relaxation of the stack in our DFT code, 10 runs (371 atoms): 467 to 696 s each on 16 vCPUs (AMD EPYC, Intel Xeon)."]}